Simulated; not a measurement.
{"formula": "Zn2TaN3", "space_group": "Cmc2_1", "property": "Seebeck coefficient against doping and temperature", "of": {"carriers": "holes"}, "method": {"name": "Boltzmann equation at a constant relaxation time, on r²SCAN's bands with spin–orbit coupling", "program": "The DFT code and BoltzTraP2 26.3.1"}, "notes": ["BoltzTraP2 interpolated the bands from 137 k-points that symmetry leaves distinct, and misses further points near the edges by about 1 meV.", "Each mass is that of one parabolic band with as many holes and the same conductivity or Seebeck coefficient.", "The values without an axis are for grains of all orientations side by side.", "While one sign of carrier conducts, the coefficient depends on how the relaxation time changes with energy, and not on its length. The second set of values has scattering in proportion to the density of states, which in doped crystals missed measurements by more, nearly always falling short, and sometimes had the wrong sign.", "Doping only moves the Fermi level in the static crystal's bands, which is crude at 10²¹ per cm³. Phonon drag and polarons are left out, and whether the crystal can be so doped or so heated isn't calculated.", "The remaining notes are on the crystal's structure and ground state.", "The gap in r²SCAN is typically 20 to 30% too narrow, by our tests."], "caution": "Some of these results are doubtful; see the notes after them.", "structure": {"cell": {"a": 9.798, "b": 5.733, "c": 5.376}, "sites": [["Zn", "8b", 0.1721, 0.1616, 0], ["Ta", "4a", 0, 0.3298, 0.4902], ["N", "4a", 0, 0.3462, 0.8588], ["N", "8b", 0.1596, 0.1699, 0.3776]], "relaxed_in": "r²SCAN", "starting_structure": "a calculated one from the Materials Project"}, "values": {"net_doping_per_cm3": [1e+18, 1e+19, 1e+20, 1e+21], "seebeck_coefficient_microvolt_per_K": {"300 K": [621, 424, 235, 78], "600 K": [714, 516, 320, 139], "900 K": [769, 571, 373, 186]}, "seebeck_coefficient_with_scattering_by_density_of_states_microvolt_per_K": {"300 K": [535, 340, 164, 47], "600 K": [648, 450, 257, 86], "900 K": [704, 506, 309, 123]}, "seebeck_coefficient_by_axis_microvolt_per_K": {"a": {"300 K": [621, 424, 235, 76], "600 K": [707, 508, 312, 125], "900 K": [750, 552, 354, 162]}, "b": {"300 K": [611, 414, 227, 92], "600 K": [730, 532, 337, 167], "900 K": [796, 598, 401, 216]}, "c": {"300 K": [625, 428, 238, 76], "600 K": [720, 522, 325, 148], "900 K": [783, 585, 388, 204]}}, "conductivity_over_relaxation_time_1e18_per_ohm_m_s": {"300 K": [0.016, 0.16, 1.5, 13], "600 K": [0.013, 0.13, 1.3, 11], "900 K": [0.01, 0.1, 1.0, 9.3]}, "conductivity_over_relaxation_time_by_axis_1e18_per_ohm_m_s": {"a": {"300 K": [0.026, 0.26, 2.5, 21], "600 K": [0.021, 0.21, 2.1, 17], "900 K": [0.016, 0.16, 1.6, 13]}, "b": {"300 K": [0.0074, 0.073, 0.7, 5.7], "600 K": [0.0062, 0.061, 0.61, 5.7], "900 K": [0.0055, 0.055, 0.55, 5.2]}, "c": {"300 K": [0.014, 0.14, 1.4, 12], "600 K": [0.012, 0.12, 1.2, 10], "900 K": [0.01, 0.1, 0.99, 9.1]}}, "fermi_level_below_the_valence_band_top_eV": {"300 K": [-0.12, -0.06, 0.01, 0.12], "600 K": [-0.3, -0.18, -0.06, 0.1], "900 K": [-0.51, -0.33, -0.15, 0.05]}, "conductivity_mass_in_electron_masses": {"300 K": [1.8, 1.8, 1.8, 2.2], "600 K": [2.2, 2.2, 2.2, 2.5], "900 K": [2.7, 2.7, 2.7, 3.0]}, "seebeck_mass_in_electron_masses": {"300 K": [2.7, 2.7, 2.8, 2.7], "600 K": [2.8, 2.8, 2.8, 2.8], "900 K": [2.8, 2.8, 2.8, 2.8]}, "highest_power_factor_over_relaxation_time_1e10_W_per_m_K2_s": {"300 K": 10, "600 K": 22, "900 K": 32}, "doping_at_that_power_factor_per_cm3": {"300 K": 3e+20, "600 K": 7e+20, "900 K": 1e+21}, "seebeck_coefficient_at_that_power_factor_microvolt_per_K": {"300 K": 148, "600 K": 164, "900 K": 186}, "gap_of_these_bands_eV": 2.63}, "ground_state": {"method": "r²SCAN", "program": "dft", "energy_above_hull_meV_per_atom": 0, "magnetic_order": "none"}, "notes_on_the_results": {"notes": ["The bands have a gap of 2.63 eV, against a gap of 2.67 eV without spin–orbit coupling.", "Within 0.3 eV of their top, the valence bands have maxima at a point near k = (0, 0.67, 0) (2 valleys, with one spin), at a point near k = (0, 0.67, 0) (2 valleys, with one spin, 0.02 eV lower) and at the zone-boundary point k = (1, 0, 0) (one valley, 0.28 eV lower). Here k is in the reciprocal axes of the conventional cell. Valleys with a barrier of under 15 meV between them count as one. Where the coupling parts the spins, a valley that is named for a point may lie beside it.", "The highest power factor is sought among the dopings of 10¹⁷ to 10²¹ per cm³ that give the coefficient the carriers' own sign, and leave the Fermi level within 0.5 eV of the gap. At 900 K it is still rising at one of those limits."], "on_the_method": {"known_error": "In our only tests with gaps over 1 eV in r²SCAN, on three oxides and TiCoSb, whose gaps reach 2.2 eV, it fell short of all 14 measured coefficients, typically by a third."}}, "run_times": {"this_property": ["r²SCAN+SOC single point with band energies, 3 runs (12 atoms, 72 k-points): from 14 s (bands at 13 k-points) to 27 s (bands at 94 k-points) on 16 vCPUs (AMD EPYC), summing to 60 s.", "BoltzTraP2, band interpolation and Boltzmann transport (12 atoms, 20 bands, 137 irreducible k-points): 10 s on 4 vCPUs (AMD EPYC).", "BoltzTraP2, band interpolation and search for valleys (12 atoms, 20 bands, 137 irreducible k-points): 3 s on 4 vCPUs (AMD EPYC).", "Together these used 17 vCPU-minutes."]}}